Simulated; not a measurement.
{"formula": "AgInS2", "space_group": "I-42d", "property": "barrier to an ion's migration", "of": {"ion": "Ag", "charge": 1, "mechanism": "vacancy", "path": "the easiest"}, "method": {"name": "HSE06 in a supercell, on paths from nudged elastic bands in the learned potential PET-MAD", "program": "The DFT code, with UPET 0.3.1 and ASE 3.30 for the paths", "known_error": "In our tests on 21 barriers of charged defects in insulators, nearly all of them vacancies, HSE06 missed the measured one by 0.16 eV on average and was too low in 17, where r²SCAN missed by 0.13 eV."}, "notes": ["The barrier is the least energy, above the lowest form of one isolated vacancy, at which the hops that were found join into an endless path. The energy to make the vacancy, its binding to other defects, and zero-point motion are left out.", "The supercell has 64 atoms and repeats every 11.8 Å, with the crystal's lattice held. The vacancy is made by removing Ag⁺, against a uniform background charge, so no polaron goes with it. The lattice is r²SCAN's, and HSE06's own could give another barrier. The potential has no notion of charge, so its own energies may be those of another charge.", "The potential's own values and the size corrections come from structures that the learned potential PET-MAD relaxed and DFT didn't. The potential was trained on r²SCAN, and has no notion of charge.", "Each energy has its own size correction, for the strain between the defect and its periodic copies, which the potential finds in a cell of 320 atoms.", "HSE06 samples the supercell's whole zone with a mesh of 4 k-points.", "Fixed settings of the search for hops, unless a run says otherwise: BFGS relaxes the defect's forms to 0.015 eV/Å or for 150 steps, whichever comes first. A band starts with 5 to 9 images between its ends, and has springs of 1 eV/Å² and the improved tangent. FIRE moves it to 0.3 eV/Å or for 25 steps, and then, with its top image climbing and looser limits for the others, to 0.04 eV/Å or for 80 steps. A band that passes a resting place is split there. A top image that hasn't settled is then moved on its own, by BFGS. A hop is given up if its ends relax to other places, if over 0.12 eV/Å is left on its top image, or if an atom jumps over 2.2 Å between images. In a larger cell BFGS relaxes each form and saddle to 0.01 eV/Å or for 110 steps, with a saddle kept from moving along its band. Any band still running 120 minutes into the search is stopped, and so is any relaxation at 180 minutes.", "Fixed settings of DFT's correction of a hop: it takes up to 10 quasi-Newton steps, which start from the potential's force constants and move no atom over 0.2 Å. They end once the next is predicted to change the energy by under 0.02 eV, or 0.06 after the last that is allowed, and that change is added. A saddle whose first forces reach 0.15 eV/Å (rms) is also tested by a step off it, if any step is left. HSE06 takes its own such steps after the semilocal functional's, from that one's geometry and force constants wherever it has settled the cell.", "The remaining notes are on the crystal's structure and ground state.", "r²SCAN puts Cu's and Ag's filled d levels too high, so such a compound's gap is typically 0.6 to 1.1 eV too narrow, and can close."], "caution": "Some of these results are doubtful; see the notes after them.", "values": {"barrier_eV": 0.6, "path_crosses_the_crystal": "in all three directions", "hops_calculated_in_DFT": [{"between": "two Ag sites", "length_Å": 4.09, "direction": "along ⟨201⟩", "saddle_above_the_lowest_form_eV": 0.6}], "neighbours_of_the_moving_ion": {"at_the_limiting_saddle": "3 S at 2.45 to 2.75 Å, 2 more S at 2.97 to 3.01 Å and 2 In at 3.22 Å", "nearest_other_atom_there": "S at 3.82 Å", "nearest_S_there_had_they_not_moved": "2.18 to 2.96 Å", "nearest_S_when_it_is_on_its_lattice_site": "4 at 2.56 Å"}, "size_correction_in_the_barrier_eV": 0.0, "by_the_learned_potential_alone": {"barrier_eV": 0.54, "energies_along_the_limiting_hop_without_size_correction_eV": [0.0, 0.09, 0.25, 0.45, 0.54, 0.44, 0.24, 0.08, 0.0], "limiting_hop_bows_by_Å": 0.7}}, "structure": {"cell": {"a": 5.897, "c": 11.328}, "sites": [["Ag", "4a", 0, 0, 0], ["In", "4b", 0, 0, 0.5], ["S", "8d", 0.2618, 0.25, 0.125]], "relaxed_in": "r²SCAN", "starting_structure": "a measured one from the Crystallography Open Database"}, "ground_state": {"method": "r²SCAN", "program": "dft", "energy_above_hull_meV_per_atom": 0, "magnetic_order": "none"}, "notes_on_the_results": {"notes": ["For comparison, r²SCAN by the DFT code puts the limiting saddle 0.56 eV above the same form of the vacancy, with the same correction for the cell's size, where HSE06 has 0.60. The semilocal functional's forces were already small for the vacancy and the saddle, which it left as the potential had relaxed them.", "On the vacancy as the potential had relaxed it, HSE06 found forces of 0.13 eV/Å (rms), and took 1 step, which moved atoms by up to 0.05 Å. On the saddle as the potential had relaxed it, HSE06 found forces of 0.13 eV/Å (rms), and took 1 step, which moved atoms by up to 0.07 Å.", "In the supercell the potential has 0.54 eV for the saddle that limits its own easiest path, and on the same structures, with no atom moved, a second potential, PET-OMat, has 0.61 eV.", "The search follows a limited number of forms and hops, and can miss a lower path. Of 2 candidate hops, 1 was followed to a saddle."]}, "run_times": {"this_property": ["HSE06 single point (8 atoms, 75 k-points): 9 s on 16 vCPUs (AMD EPYC).", "HSE06 single point, 4 runs (63 atoms, 4 k-points, charged cell): 37 to 63 s each on 32 vCPUs, summing to 3.3 min.", "r²SCAN single point (8 atoms, 75 k-points): 8 s on 4 vCPUs (Intel Xeon).", "r²SCAN single point, 2 runs (63 atoms, 4 k-points, charged cell): 13 to 24 s each on 16 vCPUs (AMD EPYC).", "The learned potential PET-MAD, relaxations and nudged elastic bands for a vacancy's hops (63 atoms, at least 1 path, minima and saddles relaxed again with 319 atoms): 57 s on 16 vCPUs (Intel Xeon).", "The learned potential PET-MAD, finite-difference Hessian to precondition DFT's steps, 2 runs (63 atoms): 56 s each on 4 vCPUs (AMD EPYC).", "Together these used 2.3 vCPU-hours."]}}